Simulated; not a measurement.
{"film": "amorphous InGaZnO₄", "defect": "one added H", "method": "Plane-wave PAW DFT in VASP 6.6.1, with the potentials In_d, Ga_d_GW, Zn, O and H, at 450 eV, in a periodic amorphous cell of about 72 metal atoms, made self-consistent at the one k-point (¼, ¼, ¼). Each run begins with a rough one in PBEsol, which in a charged cell gives a BRMIX warning, as it starts from neutral atoms. Every run is a single point at a structure that r²SCAN relaxed in our DFT code, in a cell that a learned potential had quenched. A defect's structure is a minimum from a search about one site. It needn't be the lowest there, nor its charge the stable one. The cell has one defect for about 100 O, and a uniform background cancels any charge. Its O are matched to the perfect film's by the least movement, which also names any vacant site, and a distance from the defect is from the nearest of that site and its H. r²SCAN and LAK are meta-GGAs, and HSE06 is a screened hybrid. A quadrupole coupling, as NMR sees it, is C_Q = eQV_zz/h, where V_zz is the largest principal value in size of the electric field gradient at the nucleus, with the atoms at rest and no spin. η is that tensor's asymmetry, from 0 to 1, and near 1 the sign of C_Q means little. Q is 2.85783 for ²H, −25.58 for ¹⁷O, 772 for ¹¹⁵In, 107 for ⁷¹Ga and 122 for ⁶⁷Zn, in mb (Pyykkö, Mol. Phys. 116, 1328, 2018), the last good to 8%. The cores are frozen, so their polarisation is left out. The atoms described are any H, any hydroxyl's O, the nearest metal to any H on metal and, where electrons are trapped, the nearby metal or pair of metals whose spheres gain most s electrons in r²SCAN. Beside an H, those must also match the metals that hold the electrons in our DFT code. If that leaves no O or no metal, the most changed one is added, which is that within 4 Å whose 1s level the defect moves most, up or down. In, Ga and Zn count as bonded to O within 2.65, 2.35 and 2.5 Å, and to H within 2.45, 2.2 and 2.25, and H to O within 1.3.", "film's_making": "The film is modelled by 8 cubic, periodic and stoichiometric cells of 168 atoms, with no surface and no hydrogen of their own. A learned potential cooled each from a melt, at 10 K/ps from 1,900 to 700 K, at no pressure. r²SCAN relaxed the cells to zero pressure, though a cube keeps a shear stress of about 1 GPa, and aged them: it put a vacancy (neutral, and +2) or a proton at each O, or a hydride beside each metal atom, relaxed, undid that and relaxed again, and kept any form that was over 0.04 eV lower with no O–O or metal–metal bond. A wider search can still find lower ones. A sputtered or ALD film isn't made so, and its structure may differ.", "known_errors": "Against PySCF's r²SCAN with all electrons in 11 small molecules, the gradients at In, Ga and Zn were on average 10 to 12% too small with the usual potentials, and 2 to 4% with semicore ones, which free the next s and p shells. With either they were about 4% too small at O, and 3% too large at H. In four cells of amorphous InGaZnO₄, semicore potentials raised In's by 10%, Ga's by 9% and Zn's by 4%. No value here is corrected for that. In five defects' cells with the usual potentials, a cutoff of 600 eV or four k-points moved an element's in r²SCAN by under 1% on average. No larger cell was tried, and no second code has repeated a film.", "lab_check": "Against seven measured couplings of Zn, Ga and O in crystalline oxides and hydroxides, r²SCAN's median miss was 20%, which misses our bar of 15%, LAK's 20% and HSE06's 18%. r²SCAN's were 20 to 26% too small at three Ga, 43% at the one Zn, and up to 17% too large at three O. With semicore potentials, which we tried afterwards, its median miss was 18%. We found none at In or H, or in a film.", "series": "Quadrupole couplings: added H atoms in amorphous InGaZnO₄", "cell": {"name": "cell 7, site 153", "atoms_with_no_defect": "In24 Ga24 Zn24 O96", "side_Å": 12.85, "film's_density_g/cm³": 5.84}, "charge": "−1", "hydrogen_is": "H on metal", "atoms_within_4_Å_of_the_defect_or_described_below,_by_their_numbers_in_this_cell,_xyz_in_Å": "H 168: 0.00 0.00 0.00; Zn 70: 0.83 1.29 -0.43; In 23: -0.26 -1.76 -0.74; Zn 62: -2.50 0.57 -0.27; O 77: 0.10 -2.27 1.40; O 153: -1.83 1.60 1.19; O 148: -2.20 -0.89 -1.39; Ga 26: 1.23 -1.21 2.41; O 139: 1.82 -2.05 -1.13; O 128: -0.38 2.36 -1.78; O 99: 2.50 -0.08 1.66; O 130: 1.54 2.43 1.01; O 85: 2.11 1.59 -1.78; O 112: -2.74 -1.05 1.37; In 3: -1.77 0.17 2.76; O 97: 0.20 -0.06 3.38; O 166: -0.34 -2.13 -2.96; O 80: -1.72 -3.34 -0.33; Zn 63: -1.81 -2.98 1.76; Zn 71: 0.21 3.32 2.05; Ga 40: 0.99 2.12 -3.22", "about_this_form": ["This form came from a search for H on metal, which usually isn't the lowest at this charge: in r²SCAN a hydroxyl beside a metal–metal bond is often lower."], "nuclei": [{"nucleus": "²H of atom 168", "is": "an H on metal", "neighbours_(and_how_many_O_each_metal_has)": "Zn at 1.59 Å (3 O), In at 1.93 Å (5 O); nearest O at 2.67 and 2.70 Å", "C_Q_MHz": {"r²SCAN": 0.077, "LAK": 0.079, "HSE06": 0.079}, "η": {"r²SCAN": 0.18, "LAK": 0.17, "HSE06": 0.18}}, {"nucleus": "¹⁷O of atom 80", "is": "the most changed O within 4 Å", "neighbours_(and_how_many_O_each_metal_has)": "Ga at 1.85 Å (4 O), Zn at 2.05 Å (5 O), Zn at 2.12 Å (5 O), In at 2.19 Å (5 O)", "from_the_defect_Å": 3.77, "in_the_perfect_film": "Ga at 1.90 Å (4 O), Zn at 2.04 Å (4 O), Zn at 2.15 Å (5 O), In at 2.21 Å (5 O)", "moved_from_there_Å": 0.12, "in_the_perfect_film_in_r²SCAN": {"C_Q_MHz": 1.75, "η": 0.42}, "C_Q_MHz": {"r²SCAN": -1.5, "LAK": -1.43, "HSE06": -1.6}, "η": {"r²SCAN": 0.82, "LAK": 0.87, "HSE06": 0.83}}, {"nucleus": "⁶⁷Zn of atom 70", "is": "the nearest metal to an H on metal", "neighbours": "O at 1.89, 1.96 and 2.11 Å; H at 1.59 Å; nearest metal Ga at 2.92 Å", "from_the_defect_Å": 1.59, "in_the_perfect_film": "O at 1.88, 1.91, 1.97 and 2.12 Å; nearest metal Ga at 2.91 Å", "moved_from_there_Å": 0.14, "in_the_perfect_film_in_r²SCAN": {"C_Q_MHz": 30.7, "η": 0.73}, "C_Q_MHz": {"r²SCAN": 25.9, "LAK": 26.2, "HSE06": 26.6}, "η": {"r²SCAN": 0.87, "LAK": 0.87, "HSE06": 0.89}}], "other_atoms_within_4_Å": {"columns": "the atom (and its neighbours), its distance from the defect in Å, C_Q in MHz in the perfect film in r²SCAN, the same here in r²SCAN, LAK and HSE06, and η here in r²SCAN", "rows": ["In 23 (5 O and 1 H, was 5 O) 1.93 -144 -120 -118 -130 0.32", "Zn 62 (4 O) 2.58 17.3 42.9 43.7 43.4 0.81", "O 77 (In2GaZn) 2.67 -2.38 -2.51 -2.36 -2.60 0.51", "O 153 (InGaZn) 2.70 -3.22 4.03 3.80 4.18 0.30", "O 148 (InZn3, was InZn2) 2.75 4.96 2.68 2.53 2.77 0.82", "Ga 26 (4 O) 2.96 15.4 15.6 15.5 16.1 0.48", "O 139 (In2Zn) 2.97 4.74 4.95 4.54 5.25 0.71", "O 128 (InGaZn2) 2.98 3.11 2.21 2.05 2.33 0.09", "O 99 (Ga3) 3.01 4.83 5.14 4.83 5.34 0.41", "O 130 (InGaZn2) 3.05 -1.31 -1.25 -1.19 -1.30 0.68", "O 85 (InGaZn) 3.18 4.91 5.05 4.65 5.26 0.51", "O 112 (InGaZn2) 3.24 -2.13 -3.54 -3.47 -3.63 0.62", "In 3 (5 O) 3.28 289 275 271 289 0.63", "O 97 (InGaZn2) 3.38 3.22 3.28 3.07 3.47 0.79", "O 166 (In2GaZn) 3.66 2.90 2.51 2.46 2.52 0.95", "Zn 63 (5 O) 3.91 -27.5 23.3 23.9 23.5 0.75", "Zn 71 (4 O) 3.91 18.9 -17.2 17.5 -18.1 0.98", "Ga 40 (5 O) 3.98 -14.6 -13.3 -13.3 -13.8 0.90"]}, "run_times": ["r²SCAN ground state, with core levels and field gradients, in VASP, 2 runs (168 to 169 atoms): 541 to 606 s each on 16 vCPUs (AMD EPYC).", "LAK ground state, with core levels and field gradients, in VASP (169 atoms): 868 s on 16 vCPUs (AMD EPYC).", "HSE06 ground state, with core levels and field gradients, in VASP (169 atoms): 2,816 s on 16 vCPUs (Intel Xeon)."]}